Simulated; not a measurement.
{"formula": "La2Bi7O14", "space_group": "P1", "property": "effective masses", "method": {"name": "r²SCAN+rVV10 without spin–orbit coupling or phonons, as the bare bands' conductivity masses, averaged over each edge's carriers at 300 K", "program": "The DFT code and BoltzTraP2 26.3.1", "known_error": "We have no test on magnets or on bands as narrow as its electrons' and holes', whose masses depend strongly on the functional, and whose real carriers often hop as small polarons."}, "notes": ["A carrier's mass is the harmonic mean over directions.", "The distance to the next band is the least at one k-point, among the states within 0.1 eV of the edge.", "Spin–orbit coupling on its heavy atoms can change the masses markedly.", "The moments are held in their order, which a real crystal may have lost at 300 K. Another order, even of nearly the same energy, can halve or double a heavy mass.", "Values are capped at 50 mₑ. A heavier mass is only rough, and the interpolation's noise can make it far too light.", "The remaining notes are on the crystal's structure and ground state.", "r²SCAN+rVV10 can choose the wrong magnetic order, or give one to a crystal that really has none."], "caution": "Some of these results are doubtful; see the notes after them.", "values": {"electron_mass_mₑ": 5.9, "electron_masses_by_direction_mₑ": {"at 3° from a": 2.7, "at 14° from the normal to the ac plane": 7.4, "normal to the ab plane": "over 50"}, "electron_mass_within_layers_mₑ": 4.0, "electron_density_of_states_mass_mₑ": 7.2, "effective_density_of_conduction_states_at_300_K_per_cm3": 4.8e+20, "distance_to_the_next_conduction_band_of_its_spin_eV": 2.3, "hole_mass_mₑ": 5.3, "hole_masses_by_direction_mₑ": {"at 3° from a": 2.4, "at 4° from the normal to the ac plane": 8.3, "at 10° from c": 29}, "hole_mass_within_layers_mₑ": 3.8, "hole_density_of_states_mass_mₑ": 4.9, "effective_density_of_valence_states_at_300_K_per_cm3": 2.7e+20, "distance_to_the_next_valence_band_of_its_spin_eV": 0.25}, "structure": {"cell": {"a": 6.991, "b": 7.003, "c": 9.528, "alpha": 98.14, "beta": 97.1, "gamma": 118.37}, "sites": [["La", "1a", 0, 0, 0], ["La", "1a", 0.3297, 0.6495, 0.9676], ["Bi", "1a", 0.1827, 0.4372, 0.3202], ["Bi", "1a", 0.2766, 0.2545, 0.6631], ["Bi", "1a", 0.4603, 0.1234, 0.3092], ["Bi", "1a", 0.5619, 0.901, 0.6626], ["Bi", "1a", 0.644, 0.3038, 0.9704], ["Bi", "1a", 0.7642, 0.8433, 0.3219], ["Bi", "1a", 0.9031, 0.5342, 0.6608], ["O", "1a", 0.0814, 0.3807, 0.0972], ["O", "1a", 0.1127, 0.0725, 0.266], ["O", "1a", 0.414, 0.7833, 0.2824], ["O", "1a", 0.2279, 0.8013, 0.6282], ["O", "1a", 0.3083, 0.2509, 0.8859], ["O", "1a", 0.4031, 0.0524, 0.086], ["O", "1a", 0.5176, 0.4615, 0.3343], ["O", "1a", 0.5037, 0.597, 0.7375], ["O", "1a", 0.5985, 0.2487, 0.7244], ["O", "1a", 0.6445, 0.9938, 0.8941], ["O", "1a", 0.693, 0.7325, 0.0989], ["O", "1a", 0.7999, 0.1906, 0.3431], ["O", "1a", 1.0355, 0.3449, 0.7328], ["O", "1a", 1.0021, 0.6877, 0.8812]], "relaxed_in": "r²SCAN+rVV10", "starting_structure": "a calculated one from the Materials Project"}, "ground_state": {"method": "r²SCAN+rVV10", "program": "dft", "energy_above_hull_meV_per_atom": 69, "magnetic_order": "antiferromagnetic", "kind_of_order_is_decided_in_this_method": false}, "notes_on_the_results": {"notes": ["Electrons: 2.69 mₑ at 3° from a, 7.40 at 14° from the normal to the ac plane and 280 normal to the ab plane, with a harmonic mean of 5.88. Within the layers the mass runs from 2.69 mₑ at 3° from a to 7.40 at 14° from the normal to the ac plane, with a harmonic mean of 3.95. Their density-of-states mass, with all bands and valleys, is 7.19 mₑ. At the edge's own wavevector, the next band of its spin lies 2.51 eV higher. Among the states within 0.1 eV of the edge, that vertical distance falls to about 2.30 eV.", "The gap of these bands, 0.52 eV, is well under HSE06's, 1.19, so their edges may be other states than the real ones, or have other shapes.", "The magnetic cell is twice as large as the crystal's primitive cell. That folds the bands, so the next band can be the same one, brought from another wavevector.", "The remaining notes are on the crystal's structure and ground state.", "The crystal's relaxation moved far from the starting structure.", "The magnetic order is undecided, since the lowest states are too close to rank with confidence.", "The ground state's band edges weren't searched for again with spin–orbit coupling, so its gap with that may be too wide.", "Where a spin is spread over several atoms, as here, the gap in r²SCAN+rVV10 was typically about half of HSE06's in our tests."]}, "run_times": {"this_property": ["r²SCAN+rVV10 single point with band energies, 9 runs (46 atoms, 60 k-points, spin-polarised): from 2.4 min (bands at 1 k-point) to 11 min (bands at 160 k-points) on 16 vCPUs, summing to 62 min.", "BoltzTraP2, band interpolation and Boltzmann transport (46 atoms, 12 bands, 352 irreducible k-points): 6 s on 4 vCPUs (AMD EPYC).", "Together these used 17 vCPU-hours."]}}